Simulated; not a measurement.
{"formula": "Mg2MnWO6", "space_group": "R3", "property": "orbital make-up of the electronic states", "method": {"name": "r²SCAN+U (U = 1.7 eV on Mn and 3 eV on W), with Löwdin's projections of the states", "program": "our DFT code", "known_error": "In our tests on eleven compounds of Cr to Ni, VASP's U, which acts on other orbitals than our DFT code's, gave the d states 1 to 9 points more of the valence edge, in one made the lowest empty state another band's, and moved the d states' centre up by up to 0.4 eV and the anion's p down by up to 0.6 in the five where those were compared, while another choice of orbitals often changes a share by 10 to 60% of itself."}, "notes": ["Our DFT code projects the states on free atoms' orbitals, made orthogonal by Löwdin's method, and our own script averages over energy, so counts and shares are approximate.", "A shell's centre is the mean energy of the middle 80% of its filled states, over all its element's atoms, and its marks are the means around their 10% and 90% points. Its count includes its share of the bonds, so a formally empty shell has one too.", "What a shell has below the lowest energy that is counted, as in the 2s bands of N, O and F, is left out, so its count can be short.", "Energies are from the valence-band top, and states are counted down to −12 eV. A shell may have gaps between its marks, so its centre is a mean and needn't be a level. Weight in a distant band can pull a mark far out, and the centre too.", "The U lowers the filled states of the shell that it acts on and raises the empty ones, so these figures depend on its size.", "The shares of the highest filled and the lowest empty state are means over any states that are degenerate with them. Those within 0.3 eV can differ, since a flatter band nearby can outweigh that state.", "The rest of the states lies in shells that aren't named, such as most elements' outer s, or in no orbital, as between the atoms. Most metals' empty p shells aren't projected on, so their neighbours' counts and shares take in part of that weight.", "These states are calculated without spin–orbit coupling, which would split W 5d.", "The remaining notes are on the crystal's structure and ground state.", "In our tests on oxides of divalent Mn or Ni, the gap in r²SCAN with a U was mostly too narrow, by up to 1.8 eV.", "With spin–orbit coupling a gap in r²SCAN+U is usually too narrow, so it needn't be nearer the real one than the gap without.", "r²SCAN+U can choose the wrong magnetic order, or give one to a crystal that really has none."], "values": {"filled_shells": {"Mn 3d": {"electrons_per_atom": 5.2, "centre_eV": -2.26, "lower_mark_eV": -4.9, "upper_mark_eV": -0.2}, "W 5d": {"electrons_per_atom": 3.0, "centre_eV": -5.61, "lower_mark_eV": -6.5, "upper_mark_eV": -3.1}, "O 2p": {"electrons_per_atom": 5.2, "centre_eV": -3.65, "lower_mark_eV": -6.1, "upper_mark_eV": -1.7}}, "shares_within_0.3_eV_of_the_valence_band_top_percent": {"Mn 3d": 48, "O 2p": 44, "W 5d": 5, "the rest": 4}, "shares_within_0.3_eV_of_the_conduction_band_bottom_percent": {"W 5d": 64, "O 2p": 24, "Mn 3d": 3, "the rest": 10}, "shares_of_the_highest_filled_state_percent": {"O 2p": 47, "Mn 3d": 47, "W 5d": 3, "the rest": 4}, "shares_of_the_lowest_empty_state_percent": {"W 5d": 64, "O 2p": 20, "Mn 3d": 4, "the rest": 12}}, "structure": {"cell": {"a": 5.182, "c": 14.025}, "sites": [["Mg", "3a", 0, 0, 0], ["Mg", "3a", 0, 0, 0.4999], ["Mn", "3a", 0, 0, 0.2167], ["W", "3a", 0, 0, 0.7035], ["O", "9b", 0.0035, 0.6424, 0.4338], ["O", "9b", 0.0077, 0.291, 0.6093]], "relaxed_in": "r²SCAN+U (U = 1.7 eV on Mn and 3 eV on W)", "starting_structure": "a calculated one from the Materials Project"}, "ground_state": {"method": "r²SCAN+U", "program": "our DFT code", "energy_above_hull_meV_per_atom": 17, "magnetic_order": "antiferromagnetic"}, "run_times": {"this_property": ["Our DFT code, r²SCAN+U single point with density of states (20 atoms, 6×6×6 k-mesh, 13×13×13 k-mesh for the density of states, spin-polarised): 97 s on 16 vCPUs (AMD EPYC)."]}}